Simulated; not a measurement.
{"formula": "MnFe6Si", "space_group": "Cmmm", "property": "Bader charges", "method": {"name": "r²SCAN, with Bader's analysis of the density", "program": "our DFT code", "known_error": "In our tests on over 100 crystals, our DFT code's and VASP's mean charges of an element differed by 0.01 e in the median, and by about 0.3 e at most, in perchlorates, where our DFT code's match a calculation with all the electrons."}, "notes": ["Sites are numbered by element in the order of the structure's list, and are given only where an element's atoms differ by 0.05 e or more.", "A Bader charge is not an oxidation state: in a salt it's usually smaller, and in an alloy it also counts how the atoms share the space.", "Our own script averages the atoms' charges, and gives any maximum of the density on a bond between two like atoms of a non-metal or metalloid to those atoms.", "Electrons between the atoms, as in an electride, count as an atom's unless the density has a maximum there.", "The remaining notes are on the crystal's structure and ground state.", "r²SCAN puts the magnetic metals Cr, Fe and Co too low in energy beside many of their compounds, so one that has been made can seem unstable, most of all where that element is among its competing phases.", "r²SCAN can give a metal moments that are too large, or that the real one lacks, and can choose the wrong order."], "structure": {"cell": {"a": 7.136, "b": 10.218, "c": 10.198}, "sites": [["Mn", "4i", 0, 0.2441, 0], ["Mn", "4k", 0, 0, 0.248], ["Fe", "2a", 0, 0, 0], ["Fe", "2b", 0.5, 0, 0], ["Fe", "2c", 0.5, 0, 0.5], ["Fe", "2d", 0, 0, 0.5], ["Fe", "8n", 0, 0.2497, 0.253], ["Fe", "16r", 0.2442, 0.3757, 0.1268], ["Fe", "16r", 0.2462, 0.3748, 0.3762], ["Si", "4j", 0, 0.2448, 0.5], ["Si", "4l", 0, 0.5, 0.2491]], "relaxed_in": "r²SCAN", "starting_structure": "a calculated one from the Alexandria database"}, "values": {"mean_charges_e": {"Mn": 0.43, "Fe": -0.02, "Si": -0.32}, "charges_of_unlike_sites_e": {"Fe1": -0.15, "Fe2": -0.02, "Fe3": 0.11, "Fe4": 0.0, "Fe5": -0.02, "Fe6": -0.09, "Fe7": 0.05}, "mean_basin_volumes_Å3": {"Mn": 11.0, "Fe": 11.4, "Si": 13.4}}, "ground_state": {"method": "r²SCAN", "program": "our DFT code", "energy_above_hull_meV_per_atom": 84, "magnetic_order": "ferrimagnetic"}, "run_times": {"this_property": ["Our DFT code, r²SCAN single point with Bader charges (32 atoms, 256 k-points, spin-polarised): 3.5 min on 16 vCPUs (AMD EPYC)."]}}